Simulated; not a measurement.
{"formula": "TiNb2Ga4", "space_group": "I4/mmm", "property": "orbital make-up of the electronic states", "method": {"name": "r²SCAN, with Löwdin's projections of the states", "program": "our DFT code", "known_error": "In our tests on 61 crystals, our DFT code and VASP agreed within 0.05 eV on a centre and 1 point on a share nine times in ten, but another choice of orbitals often changes a share by 10 to 60% of itself, and typically moves a centre by 0.1 eV, or by 0.3 for an early metal's d and 0.7 for a metal's p."}, "notes": ["Our DFT code projects the states on free atoms' orbitals, made orthogonal by Löwdin's method, and our own script averages over energy, so counts and shares are approximate.", "A shell's centre is the mean energy of the middle 80% of its filled states, over all its element's atoms, and its marks are the means around their 10% and 90% points. Its count includes its share of the bonds, so a formally empty shell has one too.", "Energies are from the Fermi level, and states are counted down to −17 eV. A shell may have gaps between its marks, so its centre is a mean and needn't be a level. Weight in a distant band can pull a mark far out, and the centre too.", "Densities of states are of both spins, and are converged to about 5%, except beside narrow peaks and in dips. Those at the Fermi level are averaged over about 0.1 eV, so beside a steep edge they take in its tail.", "The rest of the states lies in shells that aren't named, such as most elements' outer s, or in no orbital, as between the atoms. Most metals' empty p shells aren't projected on, so their neighbours' counts and shares take in part of that weight."], "structure": {"cell": {"a": 6.489, "c": 5.53}, "sites": [["Ti", "2a", 0, 0, 0], ["Nb", "4d", 0, 0.5, 0.25], ["Ga", "8h", 0.2991, 0.2991, 0]], "relaxed_in": "r²SCAN", "starting_structure": "a calculated one from the Alexandria database"}, "values": {"filled_shells": {"Ti 3d": {"electrons_per_atom": 2.8, "centre_eV": -1.35, "lower_mark_eV": -4.2, "upper_mark_eV": -0.3}, "Nb 4d": {"electrons_per_atom": 4.4, "centre_eV": -2.41, "lower_mark_eV": -6.0, "upper_mark_eV": -0.7}, "Ga 4s": {"electrons_per_atom": 1.0, "centre_eV": -7.18, "lower_mark_eV": -9.7, "upper_mark_eV": -3.4}, "Ga 4p": {"electrons_per_atom": 2.2, "centre_eV": -3.44, "lower_mark_eV": -7.8, "upper_mark_eV": -1.2}}, "states_at_the_fermi_level_per_eV_per_atom": 0.22, "mean_states_per_eV_per_atom_in_ranges_from_the_fermi_level": {"−1.5 to 0 eV": 0.63, "−0.3 to 0 eV": 0.27, "0 to 0.3 eV": 0.38, "0 to 1.5 eV": 0.58}, "shares_at_the_fermi_level_percent": {"Nb 4d": 45, "Ti 3d": 37, "Ga 4p": 12, "Ga 4s": 2, "the rest": 3}, "states_at_the_fermi_level_per_eV_per_atom_of_its_element": {"Ti 3d": 0.56, "Nb 4d": 0.34, "Ga 4s": 0.009, "Ga 4p": 0.045}}, "ground_state": {"method": "r²SCAN", "program": "our DFT code", "energy_above_hull_meV_per_atom": 88, "magnetic_order": "none"}, "notes_on_the_results": {"notes": ["Within 1.5 eV of the Fermi level the density of states, per eV and atom and averaged over about 0.1 eV, is highest (1.06) at −1.15 eV. It stays above half of that from −1.88 to −0.53 eV, which reaches beyond those 1.5 eV. Within 1.5 eV of the Fermi level it is lowest (0.21) at −0.05 eV."]}, "run_times": {"this_property": ["Our DFT code, r²SCAN single point with density of states (7 atoms, 9×9×9 k-mesh, 16×16×16 k-mesh for the density of states): 18 s on 16 vCPUs (Intel Xeon)."]}}